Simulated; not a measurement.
{"formula": "SnNb2O6", "space_group": "C2/c", "property": "phonon spectrum", "method": {"name": "harmonic phonons by finite displacements in r²SCAN", "program": "The DFT code for the forces and phonopy 4.13 for the interpolation, with our own scripts for the force constants and sums", "known_error": "In our tests of r²SCAN on insulators without moments, the highest optical frequency at Γ, without any longitudinal shift, was typically 1.3% from the measured one (91 crystals) and the entropy at 298 K 1.2% (62), with nine in ten within about 6 and 4%, but one soft polar mode was 30% too low."}, "notes": ["The force constants are from frozen waves at 6 distinct wavevectors, on a superlattice that is at least 9 Å across. One 10.5 Å across wasn't run, since it might have passed our limits on one calculation's memory, time or number of runs.", "The LO–TO splitting is from Born charges and ε∞ found by perturbation theory with r²SCAN.", "The optical frequencies at Γ are without the shift of the longitudinal modes.", "On a superlattice under 10 Å across the displacements may be off by 5% or more, since it has few of the long waves on which they rest.", "The sums over the modes are given whether or not the crystal survives to each temperature, and leave out anharmonicity and thermal expansion.", "An instability between the calculated wavevectors could be missed, as could a weak one to a uniform strain.", "The Debye temperature is that of a Debye spectrum with the same mean frequency, and can lie far from the usual one, which rests on the sound waves.", "The dispersion's lines are in the reciprocal axes of the conventional cell, and run from Γ up to the wave that doubles the primitive cell. A point with * is interpolated, which is least sure for the lowest branches, and can make a real mode imaginary. At ζ = 0 the longitudinal modes have their shift for that direction. On a superlattice under 10 Å across, a low mode with * can be off by half or more, as one was in our test of HfVGe.", "Wavevectors q are in the reciprocal axes of the conventional cell.", "The values leave out spin–orbit coupling.", "The remaining notes are on the crystal's structure and ground state.", "The gap in r²SCAN is typically 20 to 30% too narrow, by our tests."], "values": {"has_imaginary_modes": false, "highest_frequency_cm-1": 912, "optical_frequencies_at_gamma_cm-1": [48, 79, 88, 101, 102, 119, 132, 138, 161, 175, 184, 191, 199, 203, 213, 218, 222, 246, 252, 259, 268, 270, 272, 300, 302, 313, 313, 333, 346, 352, 370, 376, 397, 417, 420, 437, 439, 444, 450, 462, 500, 549, 566, 606, 611, 670, 675, 722, 782, 862, 895], "highest_longitudinal_frequency_at_gamma_cm-1": 902, "frequencies_at_zone_boundary_cm-1": {"q = (1, 0, 0)": [48, 52, 54, 72, 83, 93, 99, 122, 127, 137, 143, 163, 174, 182, 185, 191, 208, 217, 227, 236, 253, 255, 268, 274, 279, 284, 290, 300, 306, 313, 344, 355, 370, 375, 382, 383, 405, 421, 424, 439, 440, 464, 465, 547, 564, 598, 618, 657, 667, 720, 773, 786, 863, 894], "q = (1/2, 1/2, 0)": [49, 69, 76, 87, 104, 118, 137, 139, 141, 149, 164, 165, 169, 190, 197, 205, 217, 222, 226, 228, 245, 253, 261, 264, 278, 279, 295, 296, 308, 322, 326, 345, 350, 373, 378, 398, 405, 409, 442, 444, 460, 472, 496, 500, 566, 577, 583, 670, 673, 693, 757, 764, 905, 908], "q = (1, 0, 1/2)": [59, 59, 76, 76, 113, 113, 136, 136, 148, 148, 177, 177, 182, 182, 189, 189, 220, 220, 238, 238, 247, 247, 259, 259, 272, 272, 296, 296, 319, 319, 352, 352, 369, 369, 398, 398, 409, 409, 433, 433, 447, 447, 505, 505, 563, 563, 612, 612, 679, 679, 837, 837, 875, 875], "q = (1/2, 1/2, 1/2)": [61, 61, 78, 79, 101, 114, 120, 120, 126, 132, 148, 159, 184, 191, 192, 199, 220, 237, 241, 246, 252, 253, 258, 263, 267, 281, 307, 317, 318, 332, 337, 350, 356, 367, 385, 389, 389, 402, 426, 427, 448, 448, 485, 514, 550, 562, 590, 612, 672, 683, 821, 824, 863, 864], "q = (0, 0, 1/2)": [71, 71, 72, 72, 102, 102, 141, 141, 155, 155, 177, 177, 185, 185, 203, 203, 224, 224, 229, 229, 236, 236, 260, 260, 265, 265, 304, 304, 328, 328, 346, 346, 384, 384, 389, 389, 405, 405, 437, 437, 458, 458, 494, 494, 580, 580, 598, 598, 676, 676, 833, 833, 879, 879]}, "dispersion_cm-1": {"(ζ, 0, 0)": {"ζ = 0": [0, 0, 0, 69, 79, 101, 102, 119, 132, 138, 161, 168, 175, 184, 192, 199, 203, 218, 222, 223, 246, 252, 268, 270, 272, 273, 300, 302, 313, 314, 333, 352, 370, 370, 376, 397, 417, 420, 437, 440, 444, 450, 462, 549, 566, 606, 611, 655, 670, 717, 777, 782, 862, 895], "ζ = 1/2*": [28, 31, 56, 66, 79, 91, 102, 120, 136, 137, 151, 165, 174, 182, 193, 194, 204, 219, 224, 229, 251, 253, 267, 273, 275, 277, 297, 302, 310, 313, 341, 347, 370, 373, 378, 394, 413, 421, 428, 439, 440, 459, 464, 548, 565, 601, 616, 656, 668, 719, 775, 784, 862, 894], "ζ = 1": [48, 52, 54, 72, 83, 93, 99, 122, 127, 137, 143, 163, 174, 182, 185, 191, 208, 217, 227, 236, 253, 255, 268, 274, 279, 284, 290, 300, 306, 313, 344, 355, 370, 375, 382, 383, 405, 421, 424, 439, 440, 464, 465, 547, 564, 598, 618, 657, 667, 720, 773, 786, 863, 894]}, "(0, ζ, 0)": {"ζ = 0": [0, 0, 0, 48, 79, 88, 101, 102, 119, 132, 138, 161, 175, 184, 191, 203, 213, 218, 222, 246, 250, 252, 259, 268, 272, 300, 302, 313, 313, 333, 343, 346, 352, 370, 376, 398, 417, 420, 439, 444, 447, 450, 500, 549, 566, 572, 606, 670, 675, 722, 749, 782, 895, 902], "ζ = 1/2*": [48, 65, 81, 88, 104, 117, 135, 141, 142, 147, 162, 168, 170, 189, 195, 210, 217, 218, 222, 239, 245, 248, 252, 268, 274, 287, 295, 298, 304, 320, 328, 345, 350, 372, 379, 400, 402, 411, 441, 445, 458, 476, 491, 502, 570, 572, 584, 670, 673, 693, 757, 764, 904, 909], "ζ = 1": [48, 52, 54, 72, 83, 93, 99, 122, 127, 137, 143, 163, 174, 182, 185, 191, 208, 217, 227, 236, 253, 255, 268, 274, 279, 284, 290, 300, 306, 313, 344, 355, 370, 375, 382, 383, 405, 421, 424, 439, 440, 464, 465, 547, 564, 598, 618, 657, 667, 720, 773, 786, 863, 894]}, "(0, 0, ζ)": {"ζ = 0": [0, 0, 0, 71, 79, 101, 102, 119, 126, 132, 138, 161, 175, 184, 192, 199, 203, 218, 220, 222, 246, 252, 268, 270, 270, 300, 302, 312, 313, 333, 344, 352, 370, 376, 396, 397, 417, 420, 437, 444, 450, 462, 479, 536, 549, 566, 606, 611, 670, 721, 782, 834, 862, 895], "ζ = 1/4*": [46, 50, 63, 75, 93, 99, 126, 128, 136, 143, 143, 170, 181, 192, 193, 203, 207, 220, 223, 234, 241, 245, 257, 270, 271, 284, 301, 305, 324, 336, 343, 360, 361, 368, 398, 401, 411, 421, 428, 444, 452, 468, 471, 521, 561, 575, 600, 628, 631, 738, 777, 858, 858, 891], "ζ = 1/2": [71, 71, 72, 72, 102, 102, 141, 141, 155, 155, 177, 177, 185, 185, 203, 203, 224, 224, 229, 229, 236, 236, 260, 260, 265, 265, 304, 304, 328, 328, 346, 346, 384, 384, 389, 389, 405, 405, 437, 437, 458, 458, 494, 494, 580, 580, 598, 598, 676, 676, 833, 833, 879, 879]}}, "density_of_states": {"bin_width_cm-1": 50, "percent_of_modes": [1, 8, 10, 10, 11, 10, 9, 9, 8, 4, 2, 5, 2, 3, 1, 2, 2, 3, 0]}, "mean_frequency_cm-1": 346, "mean_frequency_by_element_cm-1": {"Sn": 114, "Nb": 250, "O": 417}, "debye_temperature_of_the_mean_frequency_K": 664, "widest_gap_cm-1": 0, "zero_point_energy_meV_per_atom": 64.4, "vibrational_free_energy_meV_per_atom": {"50 K": 64, "100 K": 62, "200 K": 52, "298 K": 35, "600 K": -56, "1000 K": -231}, "vibrational_entropy_J_per_K_mol_atoms": {"50 K": 1.5, "100 K": 5.4, "200 K": 13.7, "298 K": 20.7, "600 K": 35.8, "1000 K": 47.9}, "isochoric_heat_capacity_J_per_K_mol_atoms": {"50 K": 3.2, "100 K": 8.4, "200 K": 15.7, "298 K": 19.4, "600 K": 23.2, "1000 K": 24.3}, "isochoric_specific_heat_at_298_K_J_per_g_K": 0.435, "mean_on_site_force_constant_N_per_m": {"Sn": 133, "Nb": 479, "O": 203}, "rms_displacement_along_one_axis_at_298_K_Å": {"Sn": 0.099, "Nb": 0.063, "O": 0.085}, "rms_displacement_along_one_axis_at_0_K_Å": {"Sn": 0.04, "Nb": 0.032, "O": 0.058}, "rms_displacement_by_axis_at_298_K_Å": {"Sn": {"a": 0.1, "b": 0.078, "c": 0.113}, "Nb": {"a": 0.064, "b": 0.063, "c": 0.063}, "O": {"a": 0.085, "b": 0.087, "c": 0.085}}}, "structure": {"cell": {"a": 17.168, "b": 4.892, "c": 5.586, "beta": 91.4}, "sites": [["Sn", "4e", 0, 0.2273, 0.25], ["Nb", "8f", 0.1699, 0.2407, 0.6749], ["O", "8f", 0.0729, 0.0804, 0.5931], ["O", "8f", 0.1435, 0.4605, 0.9267], ["O", "8f", 0.2192, 0.0607, 0.3508]], "relaxed_in": "r²SCAN", "starting_structure": "a measured one from the Crystallography Open Database"}, "ground_state": {"method": "r²SCAN", "program": "dft", "energy_above_hull_meV_per_atom": 0, "magnetic_order": "none"}, "notes_on_the_results": {"notes": ["The zone's boundary is listed only where a wave doubles the cell. The softest mode there has 72% of its kinetic energy on Nb and 28% on O, and moves the atoms mostly along c. O moves furthest.", "The spectrum has no gap wider than 6 cm⁻¹."]}, "run_times": {"this_property": ["r²SCAN single point (18 atoms, 120 k-points): 18 s on 4 vCPUs (AMD EPYC).", "r²SCAN single point, 127 runs: from 11 s (18 atoms, 120 k-points) to 35 s (36 atoms, 60 k-points) on 16 vCPUs (AMD EPYC), summing to 54 min.", "r²SCAN DFPT permittivity and Born charges with their ground state (18 atoms, 72 k-points, further k-points of its own for the field's response): 16 s on 16 vCPUs (AMD EPYC).", "phonopy, phonon spectrum and thermal properties from given force constants (18 atoms): 8 s on 4 vCPUs (AMD EPYC).", "phonopy, phonon density of states from given force constants (18 atoms): 5 s on 4 vCPUs (AMD EPYC).", "phonopy, phonon dispersion from given force constants (18 atoms): 2 s on 4 vCPUs (AMD EPYC).", "Together these used 15 vCPU-hours."]}}